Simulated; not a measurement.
{"material": "amorphous Si₇₃Al₂₇ oxide", "nominal_atomic_percent": {"Al": 9.42, "O": 65.1, "Si": 25.48}, "how_its_cells_were_made": "The learned potential PET-MAD-S 1.6 cooled 6 melts of about 102 atoms (starting temperature 4300 to 4500 K) at 94 to 99 K/ps, with its pressure corrected to DFT's, to 45% of their starting temperature, and then to 300 K in a few ps. VASP, in r²SCAN+rVV10 without spin, then relaxed each glass's atoms and volume at 0 K. Springs kept the hot anions from pairing. So fast a quench leaves more disorder than a real glass has, and the composition may really crystallise or unmix.", "cell": "Number 3 of 6. One cell's values scatter about the glass's.", "atoms_in_the_cell": {"Al": 10, "O": 67, "Si": 26}, "structure": {"method": "A learned potential's quench, last relaxed in r²SCAN+rVV10 by our DFT code.", "cubic_cell_side_angstrom": 11.34, "positions_angstrom": {"Al": [[5.14, 9.96, 5.64], [4.69, 6.95, 9.11], [1.9, 8.44, 2.95], [6.75, 3.06, 5.4], [9.6, 10.13, 10.01], [9.09, 2.71, 2.64], [2.48, 7.88, 10.22], [2.55, 5.56, 3.7], [3.33, 9.39, 7.65], [4.0, 7.55, 4.87]], "O": [[3.6, 2.63, 0.26], [5.09, 1.59, 2.08], [10.52, 10.25, 5.59], [4.47, 1.78, 6.89], [2.94, 8.75, 0.25], [7.81, 1.82, 6.01], [5.71, 3.6, 10.25], [3.11, 7.23, 3.33], [1.17, 4.78, 10.36], [8.83, 11.06, 7.36], [1.05, 8.85, 4.4], [8.99, 5.71, 6.74], [6.74, 6.91, 6.78], [4.06, 8.62, 6.25], [3.31, 3.69, 9.23], [0.99, 5.08, 3.19], [2.86, 2.12, 4.85], [10.17, 5.37, 0.09], [6.44, 10.95, 3.19], [0.18, 4.85, 5.63], [10.49, 9.38, 8.25], [7.44, 8.56, 2.64], [10.33, 9.49, 0.16], [0.39, 7.25, 6.96], [1.63, 9.53, 7.55], [6.21, 4.19, 6.59], [7.63, 1.93, 3.05], [8.83, 8.47, 6.43], [3.23, 6.21, 10.01], [7.65, 4.7, 0.3], [8.25, 7.29, 0.02], [0.52, 2.65, 4.03], [9.69, 2.01, 1.22], [1.78, 5.25, 7.82], [5.3, 8.81, 4.19], [6.6, 0.85, 8.13], [4.46, 10.69, 7.71], [0.63, 8.08, 1.77], [6.15, 6.32, 2.74], [5.15, 9.36, 1.53], [6.67, 10.67, 5.98], [9.81, 3.95, 3.59], [3.62, 0.01, 0.59], [6.19, 7.37, 9.76], [4.45, 1.37, 9.5], [5.56, 1.82, 4.59], [4.02, 11.14, 5.04], [1.05, 0.19, 4.24], [2.75, 9.88, 2.53], [8.07, 9.37, 9.77], [8.77, 6.21, 2.19], [10.43, 5.03, 8.81], [2.38, 1.58, 2.36], [2.43, 6.18, 5.43], [4.58, 5.94, 7.74], [6.61, 4.14, 4.02], [10.62, 2.95, 10.35], [8.04, 2.37, 10.52], [0.9, 7.9, 9.54], [7.85, 4.54, 8.99], [8.7, 7.03, 8.88], [4.0, 4.67, 3.26], [5.07, 6.08, 5.09], [9.81, 0.46, 10.28], [8.1, 6.84, 4.54], [10.65, 10.12, 2.86], [3.68, 8.39, 9.01]], "Si": [[7.62, 6.98, 3.02], [5.46, 5.17, 3.66], [4.29, 2.83, 10.16], [11.34, 4.2, 4.11], [6.07, 9.41, 2.85], [5.68, 5.68, 6.63], [8.97, 5.53, 8.35], [7.3, 3.78, 10.32], [1.71, 1.6, 3.83], [1.17, 5.88, 6.46], [4.15, 1.34, 5.37], [10.93, 4.52, 10.26], [4.99, 0.81, 8.1], [7.72, 7.82, 9.92], [6.22, 1.2, 3.15], [0.57, 8.45, 8.07], [10.92, 9.23, 1.56], [8.21, 7.01, 6.12], [3.62, 9.84, 1.19], [9.63, 9.78, 6.84], [0.19, 10.18, 4.33], [7.48, 0.46, 6.81], [2.36, 4.98, 9.3], [9.55, 1.88, 10.95], [8.73, 5.88, 0.61], [3.64, 1.44, 1.35]]}}, "density": {"method": "The volume that VASP's r²SCAN+rVV10 gave after the learned potential's quench.", "known_error": "It was 4% from the measured density (root mean square) in 45 oxide glasses and dense films.", "g_per_cm3": 2.36}, "thermal_conductivity": {"method": "Calculated by the harmonic theory of Allen and Feldman, in r²SCAN+rVV10 without spin, by our plane-wave PAW DFT code. That relaxed the cell's atoms again at its volume, to 0.003 eV/Å, and found its force constants by perturbation theory, at 500 eV and Γ. They were interpolated to 4×4×4 wavevectors, with the long-ranged forces of the Born charges. A mode's diffusivity sums its couplings to the others by the heat flux, and we gave that sum's delta function a Gaussian's standard deviation of 1.4 meV, which is four spacings of the lower half of the modes. The modes have Bose–Einstein statistics, and the structure is frozen at every temperature. Anharmonicity, the long free paths of sound waves, any electrons' heat and a film's interfaces are left out.", "known_error": "It usually reads low, and it failed its check on films. For about 55 bulk oxide glasses at room temperature, it gave a median 0.8 of the measured value, and 0.65 to 1.1 for eight in ten. About a quarter of those were measured as diffusivities, which we multiplied by our own heat capacities. For 19 oxide and nitride films the median was 0.8 too, but that range was 0.5 to 1.6, and it predicted the changes between one laboratory's films no better than assuming none. In–Zn and In–Ga–Zn oxides read 0.45 to 0.75, and no oxide of Hf or Zr could be checked. Other temperatures are nearly unchecked, and the cold values can be much lower still, as Si₃N₄'s was at 100 K.", "at_300_k_w_per_m_k": 0.836, "along_x_y_and_z_at_300_k_w_per_m_k": [0.819, 0.931, 0.759], "by_temperature_w_per_m_k": {"100 K": 0.391, "150 K": 0.559, "200 K": 0.68, "250 K": 0.769, "300 K": 0.836, "400 K": 0.929, "500 K": 0.987, "600 K": 1.02}}, "dielectric_response": {"method": "Perturbation theory in r²SCAN+rVV10 by our DFT code, on a shifted 2×2×2 mesh, with the ions' part from the harmonic modes at Γ. One soft mode can dominate that part in a cell.", "known_error": "These weren't themselves checked against measurements. In 356 oxide cells both constants were a median 2% above those of a method in VASP, whose static constant erred by about 25% against measured oxides. That one was 1.6 to 1.8 times too high for five of nine films with much La or Zr, and only 0.4 to 0.6 of the four highest measured constants, those of Nb₂O₅, SrTa₂O₆, LaLuO₃ and a bismuth borate.", "electronic_dielectric_constant": 2.25, "static_dielectric_constant": 4.88, "mean_born_charges_e": {"Al": 2.64, "O": -1.62, "Si": 3.16}}, "run_times": ["r²SCAN+rVV10 relaxation, perturbation theory with a field and Allen–Feldman sums in our DFT code (103 atoms): 566 s on 16 vCPUs (AMD EPYC)."]}